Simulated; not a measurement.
{"formula": "CuBe2Cl6", "space_group": "C2/c", "property": "magnetic ground state among collinear orders", "method": {"name": "r²SCAN+U+rVV10 (U = 3 eV on Cu)", "program": "dft", "known_error": "It can choose the wrong order, or give one to a crystal that really has none, and on three antiferromagnets of divalent Cu in our tests, r²SCAN with a U made the strongest coupling 1.3 to 1.9 times the measured one. Its competing phases and elements may have used any of our builds. Put on one zero, their energies agreed within 0.13 meV per atom in nine of ten, but about one magnetic run in fifty ended in another state."}, "notes": ["The moments are spins alone, and a site's is that within a sphere whose radius is about 0.4 of its atom's shortest bond.", "A label such as Cl1 counts that element's sites, in the structure's order.", "In our tests on five chlorides and bromides, the gap in r²SCAN with a U was up to 1.5 eV too narrow."], "caution": "Some of these results are doubtful; see the notes after them.", "structure": {"cell": {"a": 11.765, "b": 10.476, "c": 6.641, "beta": 106.4}, "sites": [["Cu", "4e", 0, 0.0493, 0.25], ["Be", "8f", 0.249, 0.023, 0.2519], ["Cl", "8f", 0.1182, 0.1091, 0.6849], ["Cl", "8f", 0.1485, 0.1838, 0.2171], ["Cl", "8f", 0.1469, 0.4941, 0.9457]], "relaxed_in": "r²SCAN+U+rVV10 (U = 3 eV on Cu)", "starting_structure": "a calculated one from the Alexandria database"}, "values": {"magnetic_order": "antiferromagnetic", "kind_of_order_is_decided_in_this_method": true, "net_moment_μB_per_formula_unit": 0.0, "site_moments_μB": {"Cu": [0.56, -0.56], "Cl1": [0.08, -0.08], "Cl2": [0.06, -0.06]}, "list_of_orders": [{"order": "the ground state's order (spins opposed in all of the Cu–Cu pairs at 3.48 Å and none at 7.24 Å)", "energy_meV_per_magnetic_atom": -8.9}, {"order": "spins opposed in none of the Cu–Cu pairs at 3.48 Å and all at 7.24 Å", "energy_meV_per_magnetic_atom": -8.5}, {"order": "spins opposed in all of the Cu–Cu pairs at 3.48 Å and half at 7.24 Å", "energy_meV_per_magnetic_atom": -4.8}, {"order": "spins opposed in half of the Cu–Cu pairs at 3.48 Å and all at 7.24 Å", "energy_meV_per_magnetic_atom": -4.6}, {"order": "parallel spins", "energy_meV_per_magnetic_atom": 0}]}, "ground_state": {"method": "r²SCAN+U+rVV10", "program": "dft", "energy_above_hull_meV_per_atom": 47}, "notes_on_the_results": {"notes": ["By their coarse meshes of k-points, the list's energies can be several meV off.", "Spins are opposed in all of the Cu–Cu pairs at 3.48 Å. The spins form alternating (1 0 −1) layers, 3.2 Å apart.", "This is the lowest state found from 15 collinear starts. The list's distances and energies, per Cu, are from rougher runs with fewer k-points, on the structure relaxed from parallel spins. With the two compared states relaxed and with the full k-points, this state lies 9.4 meV per Cu below parallel spins. The list leaves out further states, from −4.6 up.", "The electrons with a U may settle in several states, and this is the lowest that a search found in this cell."]}}